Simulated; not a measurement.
{"formula": "CsAlP2Se3S4", "space_group": "C2", "property": "refractive index and optical absorption", "method": {"name": "r²SCAN+rVV10 by independent particles, moved to HSE06's gap, without excitons, local fields, phonons or spin–orbit coupling", "program": "dft", "known_error": "In our tests on 54 crystals with direct gaps over 1.2 eV, it missed the refractive index measured below the gap by 3% on average, while Abbe numbers were about a quarter too high, and absorption near the edge was often only half the measured."}, "notes": ["Local fields, which are strong in a molecule or a molecular ion, would lower the index most along its bonds, and can halve the birefringence.", "The onsets share the error of HSE06's gap. In our tests on 150 semiconductors to which it gave 1 to 4 eV, HSE06 missed the measured gap by 0.3 eV on average, and was up to about 1 eV too narrow in ionic ones.", "The remaining notes are on the crystal's structure and ground state.", "The gap in r²SCAN+rVV10 is typically 20 to 30% too narrow, by our tests."], "values": {"refractive_index_at_long_wavelengths": 2.26, "electronic_permittivity": 5.11, "refractive_index_at_589_nm": 2.38, "refractive_index_at_589_nm_by_polarisation": {"perpendicular to the ab plane": 2.21, "along b": 2.45, "along a": 2.47}, "birefringence_at_long_wavelengths": 0.195, "birefringence_at_589_nm": 0.257, "abbe_number": 13, "onset_of_direct_absorption_at_1_per_μm_eV": 3.27, "onset_above_band_gap_eV": 0.16, "onset_of_direct_absorption_at_10_per_μm_eV": 3.52, "direct_absorption_at_589_nm_per_μm": 0, "efficiency_of_an_ideal_solar_cell_0.5_μm_thick_by_direct_absorption_percent": 2.4}, "structure": {"cell": {"a": 8.81, "b": 9.847, "c": 6.853, "beta": 94.33}, "sites": [["Cs", "2a", 0, 0, 0], ["Al", "2b", 0, 0.6127, 0.5], ["P", "4c", 0.2035, 0.2552, 0.5756], ["Se", "2b", 0, 0.1139, 0.5], ["Se", "4c", 0.1334, 0.4351, 0.729], ["S", "4c", 0.1658, 0.6346, 0.2381], ["S", "4c", 0.174, 0.7795, 0.6598]], "relaxed_in": "r²SCAN+rVV10", "starting_structure": "a calculated one from the Open Quantum Materials Database"}, "ground_state": {"method": "r²SCAN+rVV10", "program": "dft", "energy_above_hull_meV_per_atom": 3, "magnetic_order": "none"}, "notes_on_the_results": {"notes": ["Every transition is moved up by 0.69 eV, which makes the least direct gap 3.17 eV, as in HSE06. The band gap in HSE06 is 3.11 eV, and without phonons nothing is absorbed between the two.", "The transition across r²SCAN+rVV10's least direct gap, at Γ, is weak: its Kane energy 2|p|²/m is 0.17 eV, as a mean over polarisations. The first transition at that point whose mean Kane energy is 1 eV or more lies 0.39 eV higher.", "Some polarisation reaches 1 per μm at 3.25 eV, and at 3.45 eV all of them do, a spread of 0.19 eV. The first polarisation lies along b and the last at 22° from c, 90° apart.", "Up to 10 eV, the mean ε₂, smoothed by 0.1 eV, has peaks of 5.0 at 5.1 eV, 5.7 at 5.9 eV and 7.7 at 8.5 eV.", "Sunlight (AM1.5G) offers 1.3 mA/cm² above the band gap of 3.11 eV, of which a film 500 nm thick on a mirror, with no reflection at its front, absorbs 0.9 by direct transitions. With only the radiative loss of a perfect absorber with that gap, a film's efficiency would be 2.4%."]}, "run_times": {"this_property": ["HSE06 single point with band energies (11 atoms, 45 k-points, bands at 7 k-points): 44 s on 16 vCPUs (Intel Xeon).", "r²SCAN+rVV10 single point with independent-particle optics (11 atoms, 60 k-points, 30-point k-mesh for the optics, 101 bands, k·p interpolation between the k-points): 2.0 min on 4 vCPUs (Intel Xeon).", "r²SCAN+rVV10 single point with independent-particle optics (11 atoms, 60 k-points, 1 k-point for the optics, 21 empty bands): 67 s on 4 vCPUs (Intel Xeon).", "Together these used 24 vCPU-minutes."]}}